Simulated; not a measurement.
{"formula": "C2H5N5", "space_group": "P2_1/c", "property": "band gap", "method": {"name": "HSE06, without phonons or spin–orbit coupling, but for the values that name the coupling", "program": "dft", "known_error": "In our tests on crystals of molecules or rare-gas atoms, HSE06's gap was 2 to 4.6 eV narrower than our G₀W₀'s and 3.8 narrower than one measured band gap, though 0.3 above one edge of absorption."}, "notes": ["HSE06's band edges were sought on its k-mesh, at points where the ground state's bands lie at or near their edges, and where its own levels pointed to a narrower gap. So a place that symmetry doesn't fix is usually taken from those bands, and is only rough.", "Coordinates of k are in the reciprocal axes of the conventional cell."], "caution": "The crystal's structure or ground state is in some doubt; see the notes after the results.", "values": {"band_gap_eV": 5.22, "gap_type": "indirect", "valence_top_at": "zone-boundary point k = (0, 0.5, 0)", "conduction_bottom_at": "zone-boundary point k = (0.5, 0, 0)", "least_direct_gap_eV": 5.36, "least_direct_gap_at": "near k = (0.5, 0.16, 0.01)", "band_gap_with_spin_orbit_eV": 5.22}, "structure": {"cell": {"a": 6.045, "b": 5.911, "c": 12.276, "beta": 114.71}, "sites": [["C", "4e", 0.1336, 0.1877, 0.1535], ["C", "4e", 0.1607, 0.0604, 0.9047], ["H", "4e", 0.1509, 0.5323, 0.1632], ["H", "4e", 0.2507, 0.5659, 0.0079], ["H", "4e", 0.2877, 0.5722, 0.8804], ["H", "4e", 0.3418, 0.1325, 0.9456], ["H", "4e", 0.4282, 0.1046, 0.7212], ["N", "4e", 0.042, 0.6709, 0.6499], ["N", "4e", 0.1142, 0.6648, 0.4051], ["N", "4e", 0.2325, 0.5143, 0.6885], ["N", "4e", 0.2471, 0.1123, 0.6637], ["N", "4e", 0.2905, 0.6666, 0.9507]], "relaxed_in": "r²SCAN+rVV10", "starting_structure": "a measured one from the Crystallography Open Database"}, "ground_state": {"method": "r²SCAN+rVV10", "program": "dft", "energy_above_hull_meV_per_atom": 218, "band_gap_eV": 4.19, "magnetic_order": "none"}, "notes_on_the_results": {"notes": ["Spin–orbit coupling doesn't change the gap in r²SCAN on this structure, and so is taken not to change HSE06's.", "The remaining notes are on the crystal's structure and ground state.", "Another structure of this formula, a measured one (COD 2017503) in space group P3_1, made of separate C₂H₅N₅ molecules whose atoms are bonded differently, lies 12 meV per atom below the crystal."]}, "run_times": {"this_property": ["HSE06 single point with band energies (48 atoms, 18 k-points, bands at 7 k-points): 35 s on 16 vCPUs (Intel Xeon).", "r²SCAN single point (48 atoms, 24 k-points): 17 s on 4 vCPUs (Intel Xeon).", "r²SCAN single point (48 atoms, 100 k-points): 14 s on 16 vCPUs (Intel Xeon).", "r²SCAN single point with band energies, 3 runs (48 atoms, 24 k-points): from 12 s (bands at 37 k-points) to 16 s (bands at 74 k-points) on 16 vCPUs (Intel Xeon), summing to 43 s.", "r²SCAN+SOC single point with band energies (48 atoms, 24 k-points, with a search for the band edges over many further k-points): 41 s on 16 vCPUs (Intel Xeon).", "Together these used 37 vCPU-minutes.", "Of these, the runs added for a study of the band edges with spin–orbit coupling (methods run: r²SCAN, r²SCAN+SOC) used 27 vCPU-minutes.", "A calculation may also rest on runs that weren't added for it."]}}